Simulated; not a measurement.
{"formula": "TlUCl6", "space_group": "C2/m", "property": "Bader charges", "method": {"name": "r²SCAN+rVV10, with Bader's analysis of the density", "program": "our DFT code", "known_error": "In our tests on over 100 crystals, our DFT code's and VASP's mean charges of an element differed by 0.01 e in the median, and by about 0.3 e at most, in perchlorates, where our DFT code's match a calculation with all the electrons."}, "notes": ["A Bader charge is not an oxidation state: in a salt it's usually smaller, and in an alloy it also counts how the atoms share the space.", "Our own script averages the atoms' charges, and gives any maximum of the density on a bond between two like atoms of a non-metal or metalloid to those atoms.", "The values leave out spin–orbit coupling.", "The remaining notes are on the crystal's structure and ground state.", "A partly filled 5f shell has several states in r²SCAN, and a calculation can end in one that is up to 0.1 eV per atom above the lowest, with another gap and another ranking of the magnetic orders. In our tests against measurement, r²SCAN bound uranium's fluorides and chlorides too strongly, by 0.06 to 0.24 eV per atom, and most at its highest valences.", "The ground state's moments on uranium are the spins alone, without the orbital moments that spin–orbit coupling brings. The real moments on uranium, and their order, may be quite different, or they may vanish.", "r²SCAN puts the filled 5f levels of uranium too high and the empty ones too low, so the real gap may be much wider than r²SCAN's, as it was by 1.5 to 2 eV in our tests of three dioxides.", "With spin–orbit coupling a gap in r²SCAN+rVV10 is usually too narrow, so it needn't be nearer the real one than the gap without.", "r²SCAN+rVV10 can choose the wrong magnetic order, or give one to a crystal that really has none."], "caution": "The crystal's structure or ground state is in some doubt; see the notes after the results.", "values": {"mean_charges_e": {"Tl": 0.84, "U": 2.5, "Cl": -0.56}, "mean_basin_volumes_Å3": {"Tl": 32.3, "U": 17.2, "Cl": 31.3}}, "structure": {"cell": {"a": 8.018, "b": 9.77, "c": 6.244, "beta": 103.91}, "sites": [["Tl", "2a", 0, 0, 0], ["U", "2d", 0, 0.5, 0.5], ["Cl", "4i", 0.2124, 0, 0.5973], ["Cl", "8j", 0.1117, 0.3194, 0.7872]], "relaxed_in": "r²SCAN+rVV10", "starting_structure": "a calculated one from the Alexandria database"}, "ground_state": {"method": "r²SCAN+rVV10", "program": "our DFT code", "energy_above_hull_meV_per_atom": 0, "magnetic_order": "antiferromagnetic"}, "notes_on_the_results": {"notes": ["The remaining notes are on the crystal's structure and ground state.", "The crystal's relaxation moved far from the starting structure.", "The crystal's strongest bonds, judged by their lengths, formed layers before its relaxation, and now form a three-dimensional network."]}, "run_times": {"this_property": ["Our DFT code, r²SCAN+rVV10 single point with Bader charges (16 atoms, 100 k-points, spin-polarised): 34 s on 16 vCPUs (Intel Xeon)."]}}